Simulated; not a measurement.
{"formula": "Mn(O2)F4", "space_group": "P-1", "property": "magnetic ground state among collinear orders", "method": {"name": "r²SCAN+rVV10", "program": "dft", "known_error": "On oxides and halides that come out as metals without a U in our tests, it told rightly whether a magnet has a net moment or is an antiferromagnet in 25 of 44, and gave moments to 32 of 38 that have no magnetic order. Its competing phases and elements may have used one too. Put on one zero, their energies agreed within 0.13 meV per atom in nine of ten, but about one magnetic run in fifty ended in another state."}, "notes": ["The moments are spins alone, and a site's is that within a sphere whose radius is about 0.4 of its atom's shortest bond.", "A label such as F1 counts that element's sites, in the structure's order.", "The polarisation is averaged over about 0.1 eV.", "r²SCAN+rVV10 can give a metal moments that are too large, or that the real one lacks, and can choose the wrong order."], "caution": "Some of these results are doubtful; see the notes after them.", "structure": {"cell": {"a": 2.995, "b": 4.758, "c": 6.692, "alpha": 78.98, "beta": 87.16, "gamma": 69.77}, "sites": [["Mn", "1a", 0, 0, 0], ["O", "2i", 0.1639, 0.4347, 0.4544], ["F", "2i", 0.0623, 0.9374, 0.7495], ["F", "2i", 0.3612, 0.2679, 0.937]], "relaxed_in": "r²SCAN+rVV10", "starting_structure": "a calculated one from the Alexandria database"}, "values": {"magnetic_order": "ferromagnetic", "kind_of_order_is_decided_in_this_method": false, "net_moment_μB_per_formula_unit": 5.0, "magnetisation_T": 0.66, "site_moments_μB": {"Mn": 2.59, "O": 0.48, "F1": 0.09}, "spin_polarisation_at_fermi_level_percent": 100, "whole_band_gap_of_the_insulating_spin_eV": 3.57, "list_of_orders": [{"order": "parallel spins", "energy_meV_per_magnetic_atom": 0}, {"order": "spins opposed in none of the Mn–Mn pairs at 2.99 Å and all at 4.67 Å", "energy_meV_per_magnetic_atom": 2.7}, {"order": "spins opposed in half of the Mn–Mn pairs at 2.99 Å and half at 4.67 Å", "energy_meV_per_magnetic_atom": 62}, {"order": "spins opposed in all of the Mn–Mn pairs at 2.99 Å and none at 4.67 Å", "energy_meV_per_magnetic_atom": 127}]}, "ground_state": {"method": "r²SCAN+rVV10", "program": "dft", "energy_above_hull_meV_per_atom": 77}, "notes_on_the_results": {"notes": ["By their coarse meshes of k-points, the list's energies can be several meV off.", "The magnetic order is undecided, since the lowest states are too close to rank with confidence. One of them has opposed spins and no net moment, and the values are for another.", "This is the lowest state found from 20 collinear starts. The list's distances and energies, per Mn, are from rougher runs with fewer k-points, on the structure relaxed from parallel spins. With the two compared states relaxed and with the full k-points, the best other state lies 2.1 meV per Mn higher. The list leaves out further states, from +129 up.", "By our own fit to the orders' energies, the couplings compete. So a non-collinear order, which this search leaves out, may be lower.", "It is a half-metal, with its gap in the minority spin. The crystal's O₂ or O₃ groups have unpaired electrons, which r²SCAN+rVV10 spreads into a band. The superoxides of K, Rb and Cs are really insulators (Kováčik et al., 2012, arXiv:1206.1423), and this crystal may well be one too."]}}